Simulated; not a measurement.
{"formula": "Na6VO5Br", "space_group": "F-43m", "property": "effective masses", "method": {"name": "r²SCAN without spin–orbit coupling or phonons, as the bare bands' conductivity masses, averaged over each edge's carriers at 300 K", "program": "The DFT code and BoltzTraP2 26.3.1"}, "notes": ["The distance to the next band is the least at one k-point, among the states within 0.1 eV of the edge.", "Values are capped at 50 mₑ. A heavier mass is only rough, and the interpolation's noise can make it far too light.", "The remaining notes are on the crystal's structure and ground state.", "In a chromate or an alkali metal's vanadate, the gap in r²SCAN can be too wide, as four were by 15 to 23% in our tests."], "caution": "Some of these results are doubtful; see the notes after them.", "values": {"electron_mass_mₑ": 11, "electron_density_of_states_mass_mₑ": 14, "effective_density_of_conduction_states_at_300_K_per_cm3": 1.3e+21, "conduction_bottom_at": "X", "distance_to_the_next_conduction_band_eV": 0.0, "hole_mass_mₑ": "over 50", "hole_density_of_states_mass_mₑ": "over 50", "valence_top_at": "W", "distance_to_the_next_valence_band_eV": 0.0}, "structure": {"cell": {"a": 9.554}, "sites": [["Na", "24f", 0.2352, 0, 0], ["V", "4c", 0.25, 0.25, 0.25], ["O", "4a", 0, 0, 0], ["O", "16e", 0.3537, 0.3537, 0.3537], ["Br", "4d", 0.75, 0.75, 0.75]], "relaxed_in": "r²SCAN", "starting_structure": "a calculated one, made by putting other elements into a structure from the Materials Project or the Crystallography Open Database and relaxing it with the learned potential PET-OMat"}, "ground_state": {"method": "r²SCAN", "program": "dft", "energy_above_hull_meV_per_atom": 5, "magnetic_order": "none"}, "notes_on_the_results": {"notes": ["The valence band comes within 0.02 eV of its top at X too.", "Holes, whose edge lies at W: 98 mₑ in all directions. Their band comes within 0.02 eV of that edge at X, where the gap counts as direct. Their density-of-states mass, with all bands and valleys, is 54 mₑ. At the edge's own wavevector, the next band lies 0.05 eV lower. Among the states within 0.1 eV of the edge, that vertical distance falls to zero.", "HSE06 puts the conduction bottom at Γ, so the electrons' masses may differ from these."], "on_the_method": {"known_error": "We have no test on bands as narrow as its electrons' and holes', whose masses depend strongly on the functional, and whose real carriers often hop as small polarons."}}, "run_times": {"this_property": ["r²SCAN single point with band energies, 3 runs (13 atoms, 4×4×4 k-mesh): from 13 s (bands at 10 k-points) to 37 s (bands at 76 k-points) on 4 vCPUs (Intel Xeon), summing to 65 s.", "r²SCAN single point with band energies, 2 runs (13 atoms, 4×4×4 k-mesh, bands at 320 k-points): 15 to 17 s each on 16 vCPUs (AMD EPYC).", "BoltzTraP2, band interpolation and Boltzmann transport (13 atoms, 6 bands, 78 irreducible k-points): 8 s on 4 vCPUs (AMD EPYC).", "Together these used 13 vCPU-minutes."]}}